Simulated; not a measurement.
{"material": "amorphous Ge₃₀S₃₅Se₃₅", "family": "selector and phase-change alloys", "design": {"base": "S", "second": "Se", "second_percent": 35, "third": "Ge", "third_percent": 30, "fourth": null, "fourth_percent": 0}, "nominal_atomic_percent": {"Ge": 30.0, "S": 35.0, "Se": 35.0}, "method": "A learned potential (a NEP) cooled 6 melts of about 100 atoms (starting temperature 1200 K) at 0.7 K/ps, under 0.3 GPa, and another, PET-MAD, annealed them. r²SCAN+rVV10 then relaxed each glass's atoms and volume at 0 K. The melts were cooled under a load, which was chosen to bring six trial glasses near their measured densities. So fast a quench leaves more disorder than a real glass has, and the composition may really crystallise or unmix. VASP then calculated the cells in r²SCAN+rVV10 at one k-point, without spin. A cell counts as relaxed if no force is over 0.15 eV/Å. A learned potential proposes how the ions follow a strain or a field, and directions in which it slides are pinned. That can leave one cell's modulus a fifth too high. The moduli are Voigt's averages, an upper bound. Neighbours are counted within 0.4 Å of the sum of their covalent radii but not across four-membered rings, and their means are over the atoms. The mean bond length averages each kind of bond's median. The formation energy is from the elements' crystals and molecules, whose runs had their own cutoff and k-meshes, with no correction. The electrons' responses are plain r²SCAN's. The spectrum is of independent electrons on a finer mesh, with the empty bands raised by HSE06's shift. Tauc's line is fitted where α is 100,000 to 400,000 per cm. The index is at 1550 nm, from that spectrum alone. The index leaves out the defects' absorption, below the Tauc gap or under 0.25 eV in r²SCAN. A nearly gapless cell's index can be a fifth from the others'.", "check_against_measurements": {"summary": "Against measurements on chalcogenide films and glasses, this method's mean error, and its root-mean-square error in a change, were: density 3% low and 4% (32 cases, and 1 with no value); Young's modulus 14% low and 20% (32 cases); index 7% high and 11% (18 cases); dielectric constant κ 4% high and 24% (8 cases, and 2 with no value); Tauc gap 22% low and 29% (27 cases). Over amorphous materials of all sorts, they were 1% high and 2% for 50 bond lengths, and 1% high and 13% for 53 coordination numbers. Between like materials the Tauc gap did no better than predicting no change. There were too few cases to judge dielectric constant κ. No formation energy or thermal conductivity was compared.", "properties": {"density": {"bar": "met", "least_change_taken_as_resolved": "10%"}, "Young's modulus": {"bar": "missed, with an error in a change of 20%, against a bar of 13% and 44% for predicting no change", "least_change_taken_as_resolved": "22%"}, "refractive index": {"bar": "missed, with an error in a change of 11%, against a bar of 3.5% and 22% for predicting no change", "least_change_taken_as_resolved": "13%"}, "mean bond length": {"bar": "missed, with an error in a change of 2.7% among films, against a bar of 2% and 22% for predicting no change", "least_change_taken_as_resolved": "4%"}, "mean coordination number": {"bar": "missed, with an error in a change of 13% (15% among films), against a bar of 10% and 69% for predicting no change", "least_change_taken_as_resolved": "17%"}}, "failed": {"Tauc gap, between like materials": "an error in a change of 29%, against a bar of 9% and 24% for predicting no change"}}, "remarks": ["Tauc's line is fitted to the cells' mean r²SCAN spectrum of independent electrons, raised by that much, where α is 100,000 to 400,000 cm⁻¹."], "density_g_per_cm3": {"mean": 3.413, "standard_error": 0.014, "cells": 6}, "youngs_modulus_gpa": {"mean": 15.145, "standard_error": 0.929, "cells": 6}, "refractive_index": {"mean": 2.205, "standard_error": 0.018, "cells": 4}, "static_dielectric_constant": {"mean": 6.549, "standard_error": 0.212, "cells": 4}, "tauc_gap_ev": {"mean": 1.898, "standard_error": 0.108, "cells": 4}, "mean_coordination": {"mean": 2.603, "standard_error": 0.003, "cells": 6}, "mean_bond_length_angstrom": {"mean": 2.3, "standard_error": 0.001, "cells": 6}, "formation_energy_ev_per_atom": {"mean": -0.224, "standard_error": 0.002, "cells": 6}, "reuss_lower_bound_on_youngs_modulus_gpa": 12.375, "neighbours": {"Ge": {"S": {"number": 2.089, "median_distance_angstrom": 2.24}, "Se": {"number": 1.906, "median_distance_angstrom": 2.375}}, "S": {"Ge": {"number": 1.79, "median_distance_angstrom": 2.24}, "S": {"number": 0.076, "median_distance_angstrom": 2.05}, "Se": {"number": 0.143, "median_distance_angstrom": 2.213}}, "Se": {"Ge": {"number": 1.633, "median_distance_angstrom": 2.375}, "S": {"number": 0.143, "median_distance_angstrom": 2.213}, "Se": {"number": 0.229, "median_distance_angstrom": 2.347}}}, "spectrum": {"note": "Near and below the gap it includes the defect states that so fast a quench leaves.", "photon_energy_ev": [0.9, 1.4, 1.9, 2.4, 2.9, 3.4, 3.9, 4.4, 4.9], "epsilon_2": [0.0, 0.022, 0.098, 0.251, 0.948, 2.41, 3.763, 4.058, 4.147]}, "notes_on_the_results": {"remarks": ["HSE06's highest filled and lowest empty levels at Γ, which may be a defect's, lie 2.37, 2.27, 1.29, 2.53 eV apart in the cells. It puts the six levels on each side of the gap 0.68 eV further apart, on average, than r²SCAN does.", "The cells' own indices are 2.169, 2.209, 2.252, 2.191, and those cells' mean density is 3.406 g/cm³."]}, "run_times": ["melt and quench on a learned NEP in LAMMPS, and an anneal on PET-MAD-S 1.6, 6 runs (100 atoms): 923 to 1,366 s each on 4 vCPUs (AMD EPYC).", "r²SCAN+rVV10 relaxation in VASP, 6 runs (100 atoms): 425 to 2,102 s each on 16 vCPUs (AMD EPYC, Intel Xeon).", "r²SCAN response to a field in VASP, 4 runs (100 atoms): 859 to 3,872 s each on 16 vCPUs (AMD EPYC, Intel Xeon).", "r²SCAN+rVV10 force constants in VASP, 4 runs (100 atoms): 709 to 1,356 s each on 16 vCPUs (AMD EPYC).", "r²SCAN+rVV10 elastic constants in VASP, 6 runs (100 atoms): 1,080 to 1,864 s each on 16 vCPUs (AMD EPYC, Intel Xeon).", "HSE06 levels in VASP, 4 runs (100 atoms): 140 to 224 s each on 16 vCPUs (AMD EPYC, Intel Xeon).", "r²SCAN optical spectrum in VASP, 4 runs (100 atoms): 387 to 847 s each on 16 vCPUs (AMD EPYC, Intel Xeon)."]}